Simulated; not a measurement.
{"formula": "Fe2Co3Ni2", "space_group": "C2/m", "property": "magnetic ground state among collinear orders", "method": {"name": "r²SCAN", "program": "dft", "known_error": "On metals of V to Ni other than oxides and halides in our tests, it told rightly whether a magnet has a net moment or is an antiferromagnet in 82 of 96, made strong magnets' net moments 14% too large on average, and gave moments to 13 of 22 that have no magnetic order."}, "notes": ["The moments are spins alone, and a site's is that within a sphere whose radius is about 0.4 of its atom's shortest bond.", "A label such as Co1 counts that element's sites, in the structure's order.", "Moments that are too large can reverse the polarisation's sign, as they do in iron.", "r²SCAN puts the magnetic metals Cr, Fe and Co too low in energy beside many of their compounds, so one that has been made can seem unstable, most of all where that element is among its competing phases.", "In our tests r²SCAN made most magnetic metals' net moments too large, a few by over half. A weak moment can be several times too large, and even a large one may not be real."], "caution": "Some of these results are doubtful; see the notes after them.", "values": {"magnetic_order": "ferromagnetic", "kind_of_order_is_decided_in_this_method": true, "net_moment_μB_per_formula_unit": 12.47, "magnetisation_T": 1.88, "site_moments_μB": {"Fe": 2.99, "Co1": 1.84, "Co2": 1.93, "Ni": 0.77}, "spin_polarisation_at_fermi_level_percent": -62, "list_of_orders": [{"order": "parallel spins", "energy_meV_per_magnetic_atom": 0}, {"order": "spins opposed in all of the Co2–Co2 pairs at 2.38 Å, none of the Co1–Co2 pairs at 2.43 Å, all of the Co2–Fe pairs at 2.48 Å and none of the Co1–Fe pairs at 2.48 Å", "energy_meV_per_magnetic_atom": 115}, {"order": "spins opposed in all of the Co2–Co2 pairs at 2.38 Å, none of the Co1–Co2 pairs at 2.43 Å, none of the Co2–Fe pairs at 2.48 Å and none of the Co1–Fe pairs at 2.48 Å", "energy_meV_per_magnetic_atom": 152}, {"order": "Co opposed to Fe (spins opposed in none of the Co2–Co2 pairs at 2.38 Å, none of the Co1–Co2 pairs at 2.43 Å, all of the Co2–Fe pairs at 2.48 Å and all of the Co1–Fe pairs at 2.48 Å)", "energy_meV_per_magnetic_atom": 281}]}, "structure": {"cell": {"a": 7.797, "b": 3.615, "c": 5.546, "beta": 99.13}, "sites": [["Fe", "4i", 0.2922, 0, 0.8506], ["Co", "2a", 0, 0, 0], ["Co", "4i", 0.1354, 0, 0.426], ["Ni", "4i", 0.4228, 0, 0.2946]], "relaxed_in": "r²SCAN", "starting_structure": "a calculated one from the Alexandria database"}, "ground_state": {"method": "r²SCAN", "program": "dft", "energy_above_hull_meV_per_atom": 101}, "notes_on_the_results": {"notes": ["By their coarse meshes of k-points, the list's energies can be several meV off.", "The polarisation is averaged over about 0.1 eV, and is negative since it favours the minority spin.", "This is the lowest state found from 30 collinear starts. The list's distances and energies, per Fe or Co or Ni atom, are from rougher runs with fewer k-points, on the structure relaxed from parallel spins. With the two compared states relaxed and with the full k-points, the best other state lies 99 meV per Fe or Co or Ni atom higher. The list leaves out further states, from +159 up."]}}